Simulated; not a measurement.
{"series": "On β-ZrF₄(100) with one added ZrF₄ unit, one Zr atom takes one Br after another", "what_changes": "their number", "about": "These values are gathered from the members' own records, and the series may have further members that aren't given here. A pair of members is compared in the methods that have both. The methods disagree on it if two put it in opposite orders, each by more than any stated margin, and it's otherwise too close to tell if one is within that margin. Signs are counted likewise. A percentage is null where the mean size is within the margin. Agreement between methods doesn't show that they're right.", "quantities": [{"quantity": "the energy to take up the last ligand from its acid, in eV", "methods_and_checks": ["A model of a step in thermal atomic layer etching. Materials and reagents are varied systematically, so this pair needn't be a known or workable etch. Each value is the energy of its equation's right side less the left, so a large positive one is a very unfavourable step. What isn't in square brackets is a gas. Each gas is the one written molecule, though some would condense or form dimers, as those of Al and Ga do strongly. Plane-wave PAW DFT, with no zero-point terms. Learned potentials proposed the structures, r²SCAN+rVV10 converged them, and any other method is a single point on those. RPBE has no dispersion term, so can put a state that dispersion binds, as it does a large adsorbed molecule, far too high. This sort missed our check against the temperatures at which chlorosilanes and TiCl₄ begin to etch fluoride powders, which tests only an order. Over 17 cases, the energy of an atom's whole removal from one flat face in r²SCAN+rVV10 put 28 of 38 like pairs (74%) in the measured order, where the mark was 75% and chance gives 50%. Those cases rest on seven slabs, and no other ligand or sort of surface was tested. With two or more ligands on the atom, one search alone can miss a far lower form. "], "members": [{"member": "1", "note": "[surface] + HBr → [Zr with 1 Br] + HF. It starts from a rebuilt surface, 0.06 eV below the prepared one in r²SCAN+rVV10, in which the Zr atom has 6 F as neighbours. HSE06-D3(BJ), rev-vdW-DF2 and above all RPBE put the prepared surface below the rebuilt one, which shifts their values wherever only one side is rebuilt.", "r²SCAN+rVV10": 0.24, "HSE06-D3(BJ)": 0.15}, {"member": "2", "note": "[Zr with 1 Br] + HBr → [Zr with 2 Br] + HF. It starts from a rebuilt surface, 0.06 eV below the prepared one in r²SCAN+rVV10, in which the Zr atom has 6 F as neighbours. HSE06-D3(BJ), rev-vdW-DF2 and above all RPBE put the prepared surface below the rebuilt one, which shifts their values wherever only one side is rebuilt. With 2 Br, 1 of the surface's own F has gone to a new site, and that state's energy includes this, on which the methods can differ much.", "r²SCAN+rVV10": 0.25, "HSE06-D3(BJ)": 0.06, "ωB97M-V": 0.26}, {"member": "3", "note": "[Zr with 2 Br] + HBr → [Zr with 3 Br] + HF. It starts from a rebuilt surface, 0.06 eV below the prepared one in r²SCAN+rVV10, in which the Zr atom has 6 F as neighbours. HSE06-D3(BJ), rev-vdW-DF2 and above all RPBE put the prepared surface below the rebuilt one, which shifts their values wherever only one side is rebuilt. With 2 Br, 1 of the surface's own F has gone to a new site, and that state's energy includes this, on which the methods can differ much. By a learned potential, the surface with 3 Br on its Zr atom and 3 F fewer is metastable by about 0.2 eV.", "r²SCAN+rVV10": 0.37, "HSE06-D3(BJ)": 0.07, "rev-vdW-DF2": 0.24, "RPBE": -0.06, "ωB97M-V": 0.4}, {"member": "4", "note": "[Zr with 3 Br] + HBr → [Zr with 4 Br] + HF. It starts from a rebuilt surface, 0.06 eV below the prepared one in r²SCAN+rVV10, in which the Zr atom has 6 F as neighbours. HSE06-D3(BJ), rev-vdW-DF2 and above all RPBE put the prepared surface below the rebuilt one, which shifts their values wherever only one side is rebuilt. With 4 Br, 1 of the surface's own F has gone to a new site, and that state's energy includes this, on which the methods can differ much. By a learned potential, the surface with 4 Br on its Zr atom and 4 F fewer is metastable by about 0.3 eV.", "r²SCAN+rVV10": 0.4, "HSE06-D3(BJ)": 0.26, "rev-vdW-DF2": 0.37, "ωB97M-V": 0.39}]}, {"quantity": "the energy for the atom to leave with its ligands, in eV", "methods_and_checks": ["A model of a step in thermal atomic layer etching. Materials and reagents are varied systematically, so this pair needn't be a known or workable etch. Each value is the energy of its equation's right side less the left, so a large positive one is a very unfavourable step. What isn't in square brackets is a gas. Each gas is the one written molecule, though some would condense or form dimers, as those of Al and Ga do strongly. Plane-wave PAW DFT, with no zero-point terms. Learned potentials proposed the structures, r²SCAN+rVV10 converged them, and any other method is a single point on those. RPBE has no dispersion term, so can put a state that dispersion binds, as it does a large adsorbed molecule, far too high. This sort missed our check against the temperatures at which chlorosilanes and TiCl₄ begin to etch fluoride powders, which tests only an order. Over 17 cases, the energy of an atom's whole removal from one flat face in r²SCAN+rVV10 put 28 of 38 like pairs (74%) in the measured order, where the mark was 75% and chance gives 50%. Those cases rest on seven slabs, and no other ligand or sort of surface was tested. With two or more ligands on the atom, one search alone can miss a far lower form. "], "members": [{"member": "1", "note": "[Zr with 1 Br] → [vacancy] + ZrF₃Br. It starts from a rebuilt surface, 0.06 eV below the prepared one in r²SCAN+rVV10, in which the Zr atom has 6 F as neighbours. HSE06-D3(BJ), rev-vdW-DF2 and above all RPBE put the prepared surface below the rebuilt one, which shifts their values wherever only one side is rebuilt.", "r²SCAN+rVV10": 2.03, "HSE06-D3(BJ)": 1.51, "rev-vdW-DF2": 1.16, "ωB97M-V": 2.04}, {"member": "2", "note": "[Zr with 2 Br] → [vacancy] + ZrF₂Br₂. It starts from a rebuilt surface, 0.06 eV below the prepared one in r²SCAN+rVV10, in which the Zr atom has 6 F as neighbours. HSE06-D3(BJ), rev-vdW-DF2 and above all RPBE put the prepared surface below the rebuilt one, which shifts their values wherever only one side is rebuilt. With 2 Br, 1 of the surface's own F has gone to a new site, and that state's energy includes this, on which the methods can differ much.", "r²SCAN+rVV10": 1.96, "HSE06-D3(BJ)": 1.56, "rev-vdW-DF2": 1.2, "RPBE": -0.91, "ωB97M-V": 2.0}, {"member": "3", "note": "[Zr with 3 Br] → [vacancy] + ZrFBr₃. It starts from a rebuilt surface, 0.06 eV below the prepared one in r²SCAN+rVV10, in which the Zr atom has 6 F as neighbours. HSE06-D3(BJ), rev-vdW-DF2 and above all RPBE put the prepared surface below the rebuilt one, which shifts their values wherever only one side is rebuilt. By a learned potential, the surface with 3 Br on its Zr atom and 3 F fewer is metastable by about 0.2 eV.", "HSE06-D3(BJ)": 1.59, "rev-vdW-DF2": 1.16, "RPBE": -0.61, "ωB97M-V": 1.82}, {"member": "4", "note": "[Zr with 4 Br] → [vacancy] + ZrBr₄. It starts from a rebuilt surface, 0.06 eV below the prepared one in r²SCAN+rVV10, in which the Zr atom has 6 F as neighbours. HSE06-D3(BJ), rev-vdW-DF2 and above all RPBE put the prepared surface below the rebuilt one, which shifts their values wherever only one side is rebuilt. With 4 Br, 1 of the surface's own F has gone to a new site, and that state's energy includes this, on which the methods can differ much. By a learned potential, the surface with 4 Br on its Zr atom and 4 F fewer is metastable by about 0.3 eV.", "r²SCAN+rVV10": 1.53, "HSE06-D3(BJ)": 1.4, "rev-vdW-DF2": 0.98, "ωB97M-V": 1.63}]}, {"quantity": "the energy of the whole removal from this site, in eV", "methods_and_checks": ["A model of a step in thermal atomic layer etching. Materials and reagents are varied systematically, so this pair needn't be a known or workable etch. Each value is the energy of its equation's right side less the left, so a large positive one is a very unfavourable step. What isn't in square brackets is a gas. Each gas is the one written molecule, though some would condense or form dimers, as those of Al and Ga do strongly. Plane-wave PAW DFT, with no zero-point terms. Learned potentials proposed the structures, r²SCAN+rVV10 converged them, and any other method is a single point on those. RPBE has no dispersion term, so can put a state that dispersion binds, as it does a large adsorbed molecule, far too high. This sort missed our check against the temperatures at which chlorosilanes and TiCl₄ begin to etch fluoride powders, which tests only an order. Over 17 cases, the energy of an atom's whole removal from one flat face in r²SCAN+rVV10 put 28 of 38 like pairs (74%) in the measured order, where the mark was 75% and chance gives 50%. Those cases rest on seven slabs, and no other ligand or sort of surface was tested. With two or more ligands on the atom, one search alone can miss a far lower form. "], "members": [{"member": "1", "note": "[surface] + HBr → [vacancy] + ZrF₃Br + HF. It starts from a rebuilt surface, 0.06 eV below the prepared one in r²SCAN+rVV10, in which the Zr atom has 6 F as neighbours. HSE06-D3(BJ), rev-vdW-DF2 and above all RPBE put the prepared surface below the rebuilt one, which shifts their values wherever only one side is rebuilt.", "r²SCAN+rVV10": 2.28, "HSE06-D3(BJ)": 1.66, "rev-vdW-DF2": 1.44, "ωB97M-V": 2.33}, {"member": "2", "note": "[surface] + 2 HBr → [vacancy] + ZrF₂Br₂ + 2 HF. It starts from a rebuilt surface, 0.06 eV below the prepared one in r²SCAN+rVV10, in which the Zr atom has 6 F as neighbours. HSE06-D3(BJ), rev-vdW-DF2 and above all RPBE put the prepared surface below the rebuilt one, which shifts their values wherever only one side is rebuilt.", "r²SCAN+rVV10": 2.46, "HSE06-D3(BJ)": 1.78, "rev-vdW-DF2": 1.66, "RPBE": -0.4, "ωB97M-V": 2.55}, {"member": "3", "note": "[surface] + 3 HBr → [vacancy] + ZrFBr₃ + 3 HF. It starts from a rebuilt surface, 0.06 eV below the prepared one in r²SCAN+rVV10, in which the Zr atom has 6 F as neighbours. HSE06-D3(BJ), rev-vdW-DF2 and above all RPBE put the prepared surface below the rebuilt one, which shifts their values wherever only one side is rebuilt.", "r²SCAN+rVV10": 2.63, "HSE06-D3(BJ)": 1.87, "rev-vdW-DF2": 1.87, "ωB97M-V": 2.76}, {"member": "4", "note": "[surface] + 4 HBr → [vacancy] + ZrBr₄ + 4 HF. It starts from a rebuilt surface, 0.06 eV below the prepared one in r²SCAN+rVV10, in which the Zr atom has 6 F as neighbours. HSE06-D3(BJ), rev-vdW-DF2 and above all RPBE put the prepared surface below the rebuilt one, which shifts their values wherever only one side is rebuilt.", "r²SCAN+rVV10": 2.79, "HSE06-D3(BJ)": 1.94, "rev-vdW-DF2": 2.06, "RPBE": 0.06, "ωB97M-V": 2.96}]}, {"quantity": "the energy of the whole removal from the bulk crystal, in eV", "methods_and_checks": ["A model of a step in thermal atomic layer etching. Materials and reagents are varied systematically, so this pair needn't be a known or workable etch. Each value is the energy of its equation's right side less the left, so a large positive one is a very unfavourable step. What isn't in square brackets is a gas. Each gas is the one written molecule, though some would condense or form dimers, as those of Al and Ga do strongly. Plane-wave PAW DFT, with no zero-point terms. Learned potentials proposed the structures, r²SCAN+rVV10 converged them, and any other method is a single point on those. RPBE has no dispersion term, so can put a state that dispersion binds, as it does a large adsorbed molecule, far too high. This sort missed our check against the temperatures at which chlorosilanes and TiCl₄ begin to etch fluoride powders, which tests only an order. Over 17 cases, the energy of an atom's whole removal from one flat face in r²SCAN+rVV10 put 28 of 38 like pairs (74%) in the measured order, where the mark was 75% and chance gives 50%. Those cases rest on seven slabs, and no other ligand or sort of surface was tested. With two or more ligands on the atom, one search alone can miss a far lower form. "], "members": [{"member": "1", "note": "[Zr's share of the crystal] + HBr → ZrF₃Br + HF.", "r²SCAN+rVV10": 2.77, "HSE06-D3(BJ)": 2.41, "rev-vdW-DF2": 2.12, "RPBE": 0.61, "ωB97M-V": 2.83}, {"member": "2", "note": "[Zr's share of the crystal] + 2 HBr → ZrF₂Br₂ + 2 HF.", "r²SCAN+rVV10": 2.95, "HSE06-D3(BJ)": 2.52, "rev-vdW-DF2": 2.34, "RPBE": 0.84, "ωB97M-V": 3.05}, {"member": "3", "note": "[Zr's share of the crystal] + 3 HBr → ZrFBr₃ + 3 HF.", "r²SCAN+rVV10": 3.12, "HSE06-D3(BJ)": 2.62, "rev-vdW-DF2": 2.55, "RPBE": 1.08, "ωB97M-V": 3.26}, {"member": "4", "note": "[Zr's share of the crystal] + 4 HBr → ZrBr₄ + 4 HF.", "r²SCAN+rVV10": 3.28, "HSE06-D3(BJ)": 2.69, "rev-vdW-DF2": 2.74, "RPBE": 1.31, "ωB97M-V": 3.47}], "agreement": {"margin": 0.03, "all methods but RPBE": {"on_each_member's_sign": {"agree": 4, "disagree": 0}, "on_each_pair's_order": {"agree": 6, "disagree": 0}}, "all methods": {"on_each_member's_sign": {"agree": 4, "disagree": 0}, "on_each_pair's_order": {"agree": 6, "disagree": 0}}, "HSE06-D3(BJ) against r²SCAN+rVV10": {"on_each_member's_sign": {"agree": 4, "disagree": 0}, "on_each_pair's_order": {"agree": 6, "disagree": 0}, "mean_difference": -0.47, "mean_absolute_difference_as_percent_of_the_mean_size": 15.5, "mean_absolute_difference_in_changes_between_members_as_percent_of_their_mean_size": 44.7}, "rev-vdW-DF2 against r²SCAN+rVV10": {"on_each_member's_sign": {"agree": 4, "disagree": 0}, "on_each_pair's_order": {"agree": 6, "disagree": 0}, "mean_difference": -0.593, "mean_absolute_difference_as_percent_of_the_mean_size": 19.6, "mean_absolute_difference_in_changes_between_members_as_percent_of_their_mean_size": 21.8}, "ωB97M-V against r²SCAN+rVV10": {"on_each_member's_sign": {"agree": 4, "disagree": 0}, "on_each_pair's_order": {"agree": 6, "disagree": 0}, "mean_difference": 0.122, "mean_absolute_difference_as_percent_of_the_mean_size": 4.0, "mean_absolute_difference_in_changes_between_members_as_percent_of_their_mean_size": 25.3}, "RPBE against r²SCAN+rVV10": {"on_each_member's_sign": {"agree": 4, "disagree": 0}, "on_each_pair's_order": {"agree": 6, "disagree": 0}, "mean_difference": -2.07, "mean_absolute_difference_as_percent_of_the_mean_size": 68.3, "mean_absolute_difference_in_changes_between_members_as_percent_of_their_mean_size": 37.6}}}, {"quantity": "the energy to take up the last ligand from another reagent, in eV", "methods_and_checks": ["A model of a step in thermal atomic layer etching. Materials and reagents are varied systematically, so this pair needn't be a known or workable etch. Each value is the energy of its equation's right side less the left, so a large positive one is a very unfavourable step. What isn't in square brackets is a gas. Each gas is the one written molecule, though some would condense or form dimers, as those of Al and Ga do strongly. Plane-wave PAW DFT, with no zero-point terms. Learned potentials proposed the structures, r²SCAN+rVV10 converged them, and any other method is a single point on those. RPBE has no dispersion term, so can put a state that dispersion binds, as it does a large adsorbed molecule, far too high. This sort missed our check against the temperatures at which chlorosilanes and TiCl₄ begin to etch fluoride powders, which tests only an order. Over 17 cases, the energy of an atom's whole removal from one flat face in r²SCAN+rVV10 put 28 of 38 like pairs (74%) in the measured order, where the mark was 75% and chance gives 50%. Those cases rest on seven slabs, and no other ligand or sort of surface was tested. With two or more ligands on the atom, one search alone can miss a far lower form. "], "members": [{"member": "1", "note": "[surface] + SiBr₄ → [Zr with 1 Br] + SiFBr₃. It starts from a rebuilt surface, 0.06 eV below the prepared one in r²SCAN+rVV10, in which the Zr atom has 6 F as neighbours. HSE06-D3(BJ), rev-vdW-DF2 and above all RPBE put the prepared surface below the rebuilt one, which shifts their values wherever only one side is rebuilt.", "r²SCAN+rVV10": -0.31, "HSE06-D3(BJ)": -0.25, "rev-vdW-DF2": -0.2, "ωB97M-V": -0.25}, {"member": "2", "note": "[Zr with 1 Br] + SiBr₄ → [Zr with 2 Br] + SiFBr₃. It starts from a rebuilt surface, 0.06 eV below the prepared one in r²SCAN+rVV10, in which the Zr atom has 6 F as neighbours. HSE06-D3(BJ), rev-vdW-DF2 and above all RPBE put the prepared surface below the rebuilt one, which shifts their values wherever only one side is rebuilt. With 2 Br, 1 of the surface's own F has gone to a new site, and that state's energy includes this, on which the methods can differ much.", "r²SCAN+rVV10": -0.3}, {"member": "3", "note": "[Zr with 2 Br] + SiBr₄ → [Zr with 3 Br] + SiFBr₃. It starts from a rebuilt surface, 0.06 eV below the prepared one in r²SCAN+rVV10, in which the Zr atom has 6 F as neighbours. HSE06-D3(BJ), rev-vdW-DF2 and above all RPBE put the prepared surface below the rebuilt one, which shifts their values wherever only one side is rebuilt. With 2 Br, 1 of the surface's own F has gone to a new site, and that state's energy includes this, on which the methods can differ much. By a learned potential, the surface with 3 Br on its Zr atom and 3 F fewer is metastable by about 0.2 eV.", "r²SCAN+rVV10": -0.18, "rev-vdW-DF2": -0.24, "RPBE": -0.52}, {"member": "4", "note": "[Zr with 3 Br] + SiBr₄ → [Zr with 4 Br] + SiFBr₃. It starts from a rebuilt surface, 0.06 eV below the prepared one in r²SCAN+rVV10, in which the Zr atom has 6 F as neighbours. HSE06-D3(BJ), rev-vdW-DF2 and above all RPBE put the prepared surface below the rebuilt one, which shifts their values wherever only one side is rebuilt. With 4 Br, 1 of the surface's own F has gone to a new site, and that state's energy includes this, on which the methods can differ much. By a learned potential, the surface with 4 Br on its Zr atom and 4 F fewer is metastable by about 0.3 eV.", "r²SCAN+rVV10": -0.15, "rev-vdW-DF2": -0.11, "RPBE": 0.03}]}, {"quantity": "the energy of the whole removal from this site by that reagent, in eV", "methods_and_checks": ["A model of a step in thermal atomic layer etching. Materials and reagents are varied systematically, so this pair needn't be a known or workable etch. Each value is the energy of its equation's right side less the left, so a large positive one is a very unfavourable step. What isn't in square brackets is a gas. Each gas is the one written molecule, though some would condense or form dimers, as those of Al and Ga do strongly. Plane-wave PAW DFT, with no zero-point terms. Learned potentials proposed the structures, r²SCAN+rVV10 converged them, and any other method is a single point on those. RPBE has no dispersion term, so can put a state that dispersion binds, as it does a large adsorbed molecule, far too high. This sort missed our check against the temperatures at which chlorosilanes and TiCl₄ begin to etch fluoride powders, which tests only an order. Over 17 cases, the energy of an atom's whole removal from one flat face in r²SCAN+rVV10 put 28 of 38 like pairs (74%) in the measured order, where the mark was 75% and chance gives 50%. Those cases rest on seven slabs, and no other ligand or sort of surface was tested. With two or more ligands on the atom, one search alone can miss a far lower form. "], "members": [{"member": "1", "note": "[surface] + SiBr₄ → [vacancy] + ZrF₃Br + SiFBr₃. It starts from a rebuilt surface, 0.06 eV below the prepared one in r²SCAN+rVV10, in which the Zr atom has 6 F as neighbours. HSE06-D3(BJ), rev-vdW-DF2 and above all RPBE put the prepared surface below the rebuilt one, which shifts their values wherever only one side is rebuilt.", "r²SCAN+rVV10": 1.73, "HSE06-D3(BJ)": 1.26, "ωB97M-V": 1.79}, {"member": "2", "note": "[surface] + 2 SiBr₄ → [vacancy] + ZrF₂Br₂ + 2 SiFBr₃. It starts from a rebuilt surface, 0.06 eV below the prepared one in r²SCAN+rVV10, in which the Zr atom has 6 F as neighbours. HSE06-D3(BJ), rev-vdW-DF2 and above all RPBE put the prepared surface below the rebuilt one, which shifts their values wherever only one side is rebuilt.", "r²SCAN+rVV10": 1.36, "rev-vdW-DF2": 0.7, "ωB97M-V": 1.48}, {"member": "3", "note": "[surface] + 3 SiBr₄ → [vacancy] + ZrFBr₃ + 3 SiFBr₃. It starts from a rebuilt surface, 0.06 eV below the prepared one in r²SCAN+rVV10, in which the Zr atom has 6 F as neighbours. HSE06-D3(BJ), rev-vdW-DF2 and above all RPBE put the prepared surface below the rebuilt one, which shifts their values wherever only one side is rebuilt.", "r²SCAN+rVV10": 0.98, "ωB97M-V": 1.15}, {"member": "4", "note": "[surface] + 4 SiBr₄ → [vacancy] + ZrBr₄ + 4 SiFBr₃. It starts from a rebuilt surface, 0.06 eV below the prepared one in r²SCAN+rVV10, in which the Zr atom has 6 F as neighbours. HSE06-D3(BJ), rev-vdW-DF2 and above all RPBE put the prepared surface below the rebuilt one, which shifts their values wherever only one side is rebuilt.", "r²SCAN+rVV10": 0.6, "ωB97M-V": 0.82}]}]}